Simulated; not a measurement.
{"formula": "C12H10N2O3", "space_group": "P-1", "property": "refractive index and optical absorption", "method": {"name": "r²SCAN+rVV10 by independent particles, moved to HSE06's gap, without excitons, local fields, phonons or spin–orbit coupling", "program": "dft", "known_error": "In our tests on three crystals of molecules or rare-gas atoms the refractive index was 6 to 9% too high, partly because their relaxed cells are denser than the measured ones."}, "notes": ["Local fields, which are strong in a molecule or a molecular ion, would lower the index most along its bonds, and can halve the birefringence, though they hardly changed a carbonate's.", "The onsets rest on HSE06's gap, which is too narrow in such crystals, and leave out excitons, which lower a real edge and so take back much of that error, or reverse it. In our two tests, that gap lay 0.3 and 0.4 eV above the measured edge of absorption.", "Coordinates of k are in the reciprocal axes of the conventional cell.", "The remaining notes are on the crystal's structure and ground state.", "In a crystal of molecules, the gap in r²SCAN+rVV10 was typically 35 to 45% narrower than by G₀W₀ in our tests."], "values": {"refractive_index_at_long_wavelengths": 1.85, "electronic_permittivity": 3.41, "refractive_index_at_589_nm": 1.92, "refractive_index_at_589_nm_by_polarisation": {"at 44° from a": 1.75, "at 34° from b": 1.9, "at 54° from a": 2.11}, "birefringence_at_long_wavelengths": 0.317, "birefringence_at_589_nm": 0.365, "abbe_number": 13, "onset_of_direct_absorption_at_1_per_μm_eV": 3.09, "onset_above_band_gap_eV": 0.13, "onset_of_direct_absorption_at_10_per_μm_eV": 3.97, "direct_absorption_at_589_nm_per_μm": 0, "efficiency_of_an_ideal_solar_cell_0.5_μm_thick_by_direct_absorption_percent": 3.0}, "structure": {"cell": {"a": 7.101, "b": 8.194, "c": 9.104, "alpha": 103.82, "beta": 97.72, "gamma": 95.49}, "sites": [["C", "2i", 0.07, 0.2613, 0.0055], ["C", "2i", 0.1168, 0.7068, 0.9649], ["C", "2i", 0.1636, 0.5754, 0.8521], ["C", "2i", 0.2249, 0.8627, 0.6034], ["C", "2i", 0.2318, 0.026, 0.5862], ["C", "2i", 0.2474, 0.7314, 0.4807], ["C", "2i", 0.2611, 0.0574, 0.4468], ["C", "2i", 0.2739, 0.7646, 0.3416], ["C", "2i", 0.2809, 0.9277, 0.3196], ["C", "2i", 0.3065, 0.9578, 0.1661], ["C", "2i", 0.363, 0.5936, 0.8644], ["C", "2i", 0.4352, 0.7354, 0.9844], ["H", "2i", 0.0617, 0.4793, 0.7702], ["H", "2i", 0.1852, 0.3559, 0.0823], ["H", "2i", 0.2022, 0.0358, 0.1322], ["H", "2i", 0.2013, 0.838, 0.7118], ["H", "2i", 0.2137, 0.1298, 0.6796], ["H", "2i", 0.244, 0.6027, 0.4931], ["H", "2i", 0.289, 0.6608, 0.2465], ["H", "2i", 0.4482, 0.0268, 0.1735], ["H", "2i", 0.4463, 0.5156, 0.7928], ["H", "2i", 0.4187, 0.207, 0.9683], ["O", "2i", 0.1091, 0.1427, 0.9078], ["O", "2i", 0.2269, 0.3372, 0.5482], ["O", "2i", 0.3179, 0.273, 0.327], ["N", "2i", 0.2688, 0.2338, 0.4399], ["N", "2i", 0.2871, 0.8036, 0.044]], "relaxed_in": "r²SCAN+rVV10", "starting_structure": "a measured one from the Crystallography Open Database"}, "ground_state": {"method": "r²SCAN+rVV10", "program": "dft", "energy_above_hull_meV_per_atom": 357, "magnetic_order": "none"}, "notes_on_the_results": {"notes": ["Every transition is moved up by 0.76 eV, which makes the least direct gap 3.00 eV, as in HSE06. The band gap in HSE06 is 2.96 eV, and without phonons nothing is absorbed between the two.", "The transition across r²SCAN+rVV10's least direct gap, at a point near k = (0, 0.47, −0.25), is forbidden or nearly so: its Kane energy 2|p|²/m is under 0.01 eV. The first transition at that point whose mean Kane energy is 1 eV or more lies 1.29 eV higher.", "Some polarisation reaches 1 per μm at 3.06 eV, and at 3.51 eV all of them do, a spread of 0.46 eV. The first polarisation lies at 43° from c and the last at 38° from b, 90° apart. In between, the strongest absorption falls back to 1.8 per μm, at 3.40 eV.", "Up to 10 eV, the mean ε₂, smoothed by 0.1 eV, has 5 peaks, of which the lowest in energy and the most prominent are 6.6 at 4.4 eV, 2.0 at 5.5 eV, 3.0 at 6.1 eV and 3.0 at 6.6 eV.", "Sunlight (AM1.5G) offers 2.1 mA/cm² above the band gap of 2.96 eV, of which a film 500 nm thick on a mirror, with no reflection at its front, absorbs 1.3. With only the radiative loss of a perfect absorber with that gap, a film's efficiency would be 3.0%.", "The remaining notes are on the crystal's structure and ground state.", "Its volume ends 5% smaller than in the measured structure from which it began. The calculation leaves out thermal and zero-point expansion."]}, "run_times": {"this_property": ["HSE06 single point with band energies (54 atoms, 24 k-points, bands at 6 k-points): 41 s on 32 vCPUs (Intel Xeon).", "r²SCAN+rVV10 single point with independent-particle optics (54 atoms, 36 k-points, 212 bands, k·p interpolation between the k-points): 50 s on 16 vCPUs (Intel Xeon).", "r²SCAN+rVV10 single point with independent-particle optics (54 atoms, 36 k-points, 1 k-point for the optics, 69 empty bands): 51 s on 16 vCPUs (Intel Xeon).", "Together these used 49 vCPU-minutes."]}}